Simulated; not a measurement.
{"formula": "Y6O5F8", "space_group": "C222", "property": "relaxed structure and formation energy", "method": {"name": "r²SCAN", "program": "dft", "known_error": "On oxides and halides in our tests, it missed measured formation enthalpies by 0.07 eV per atom and volumes by 1% on average. Its competing phases and elements may have used any of our builds. Put on one zero, their energies agreed within 0.13 meV per atom in nine of ten, but about one magnetic run in fifty ended in another state."}, "notes": ["A learned potential took the relaxation's first steps, and DFT finished it. No distortion of lower symmetry was looked for, except any that an order of spins or orbitals brings, so the crystal may be unstable against one.", "The hull is built from a list of measured and predicted phases of these elements, in the same method. Most of those were relaxed by a learned potential and then loosely by DFT, which in a few left the potential's cell as it was.", "In our tests the cohesive energies of 22 transition metals missed by 0.4 eV per atom on average, and a compound carries its elements' errors in proportion.", "A label such as Y1 counts that element's sites, in the structure's order.", "The formation energy is relative to hcp Y (ferromagnetic in r²SCAN, unlike the real metal; the moments lower that metal by about 40 meV per Y atom), O₂ molecules and F₂ molecules.", "The gap in r²SCAN is typically 20 to 30% too narrow, by our tests."], "values": {"formation_energy_eV_per_atom": -4.197, "energy_above_hull_meV_per_atom": 77, "cohesive_energy_eV_per_atom": 6.62, "band_gap_eV": 5.53, "gap_is_direct": false, "least_direct_gap_eV": 5.55, "density_g_per_cm3": 4.94, "volume_Å3_per_atom": 13.55, "magnetic_order": "none", "dimensions_of_bonding": 3, "is_polar": false, "nearest_neighbours_Å": {"Y–F": 2.17, "Y–O": 2.23}, "neighbours": {"Y1": "4 F (2 at 2.23 and 2 at 2.76 Å) and 4 O (2 at 2.23 and 2 at 2.34 Å)", "Y2": "4 F at 2.17 to 2.52 Å and 3 O (1 at 2.24, 1 at 2.25 and 1 at 2.29 Å) [1 more F at 3.00 Å]", "O1 and O3": "4 Y at 2.25 to 2.34 Å", "O2": "4 Y (2 at 2.23 and 2 at 2.24 Å)", "F1": "4 Y at 2.41 Å", "F2": "4 Y at 2.52 Å", "F3": "4 Y (2 at 2.26 and 2 at 2.76 Å, the nearest two 126° apart)", "F4 and F5": "2 Y at 2.17 to 2.23 Å (143 to 162° apart)"}, "shortest_distances_of_other_pairs_Å": {"Y–Y": 3.44}, "lowest_mixture_of_other_formulas": [{"formula": "Y3O2F5", "space_group": "Pnma", "share_of_atoms": 0.526, "formation_energy_eV_per_atom": -4.333, "structure_is_by_analogy": true}, {"formula": "YOF", "space_group": "R-3m", "share_of_atoms": 0.474, "formation_energy_eV_per_atom": -4.209, "structure_is_from": "the Materials Project"}], "energy_above_that_mixture_meV_per_atom": 77}, "structure": {"cell": {"a": 5.457, "b": 17.274, "c": 5.463}, "sites": [["Y", "4k", 0.25, 0.25, 0.7964], ["Y", "8l", 0.2318, 0.0877, 0.213], ["O", "2a", 0, 0, 0], ["O", "4g", 0, 0.1705, 0], ["O", "4g", 0, 0.3396, 0], ["F", "2b", 0, 0.5, 0], ["F", "2d", 0, 0, 0.5], ["F", "4h", 0, 0.1473, 0.5], ["F", "4h", 0, 0.2906, 0.5], ["F", "4h", 0, 0.4315, 0.5]], "relaxed_in": "r²SCAN", "before_relaxation": {"source": "a calculated one from the Materials Project", "space_group": "C2", "cell": {"a": 5.518, "b": 17.514, "c": 5.525, "beta": 90.11}, "sites": [["Y", "4c", 0.23, 0, 0.7872], ["Y", "4c", 0.233, 0.1754, 0.2116], ["Y", "4c", 0.249, 0.8377, 0.2019], ["O", "2a", 0, 0.0882, 0], ["O", "2a", 0, 0.2585, 0], ["O", "2a", 0, 0.4274, 0], ["O", "2a", 0, 0.7481, 0], ["O", "2a", 0, 0.9174, 0], ["F", "2a", 0, 0.5877, 0], ["F", "2b", 0, 0.0837, 0.5], ["F", "2b", 0, 0.2303, 0.5], ["F", "2b", 0, 0.3727, 0.5], ["F", "2b", 0, 0.5147, 0.5], ["F", "2b", 0, 0.6534, 0.5], ["F", "2b", 0, 0.7951, 0.5], ["F", "2b", 0, 0.938, 0.5]]}}, "notes_on_the_results": {"notes": ["The crystal's relaxation began in space group C2 with 19 atoms in the primitive cell, and ended within 0.03 Å of the higher symmetry of space group C222.", "Through its 4 O and 4 F, Y1 shares edges with 8 Y, and corners with 4 Y. Through its 3 O and 4 F, Y2 shares edges with 7 Y, and corners with 5 Y.", "Another structure of this formula, one from the Materials Project in space group P2_1/c, lies 64 meV per atom below the crystal. That structure has a formation energy of −4.261 eV per atom and 13.1 Å³ per atom, and is listed with 76 atoms in its primitive cell. On its own mesh of k-points, that structure's gap is 5.8 eV in r²SCAN.", "No moments survive from a start with parallel spins.", "The band gap is indirect, from the zone-boundary point k = (0, 1, 0) to the zone-boundary point k = (0, 0, 0.5). The least direct gap lies at the zone-boundary point k = (0, 0, 0.5). Here k is in the reciprocal axes of the conventional cell."]}, "run_times": {"relaxation_and_ground_state": ["The learned potential PET-MAD, first guess at the structure, which DFT may not use (19 atoms): 12 s on 4 vCPUs (AMD EPYC).", "r²SCAN single point (19 atoms, 36 k-points, spin-polarised): 31 s on 4 vCPUs (AMD EPYC).", "r²SCAN relaxation, 2 runs (19 atoms): 8 s (36 k-points, 7 steps) and 17 s (192 k-points, 2 steps) on 16 vCPUs (AMD EPYC).", "r²SCAN single point with band energies (19 atoms, 36 k-points, bands at 102 k-points): 17 s on 16 vCPUs (AMD EPYC).", "r²SCAN single point with band energies (19 atoms, 36 k-points, bands at 25 k-points): 22 s on 4 vCPUs (AMD EPYC).", "Together these used 16 vCPU-minutes."]}}